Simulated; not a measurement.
{"formula": "YBi15Ti12O48", "space_group": "P1", "property": "spin–orbit splittings at the band edges", "method": {"name": "r²SCAN with spin–orbit coupling", "program": "dft", "known_error": "In our tests on 11 semiconductors with no atom heavier than tellurium, r²SCAN's split-off energies were typically 5% under the measured ones (in Carrier and Wei, arXiv:cond-mat/0403409), while its gaps are usually too narrow, and its spin splittings have had only one test against measurement (Sakano et al., arXiv:1205.3005)."}, "notes": ["The bands, and so the gap, were made self-consistent with spin–orbit coupling, with no atom moved.", "But for a few atoms, the crystal's cell is nearly 2 copies of a smaller one. The smaller cell's bands and phonon branches are folded into this one's zone, so a gap may be direct, or a state or mode lie at Γ, only by that folding.", "Coordinates of k are in the reciprocal axes of the conventional cell."], "caution": "The crystal's structure or ground state is in some doubt; see the notes after the results.", "structure": {"cell": {"a": 5.445, "b": 10.781, "c": 16.84, "alpha": 89.95, "beta": 80.67, "gamma": 89.8}, "sites": [["Y", "1a", 0.0012, -0.0064, -0.0075], ["Bi", "1a", 0.1114, 0.4925, 0.7331], ["Bi", "1a", 0.1144, 0.9955, 0.7334], ["Bi", "1a", 0.2552, 0.5075, 0.4385], ["Bi", "1a", 0.2554, 0.0065, 0.4382], ["Bi", "1a", 0.3197, 0.2587, 0.2848], ["Bi", "1a", 0.3225, 0.7596, 0.2838], ["Bi", "1a", 0.4934, 0.2493, 0.0003], ["Bi", "1a", 0.4933, 0.7513, 0.9985], ["Bi", "1a", 0.6131, 0.2521, 0.7324], ["Bi", "1a", 0.6162, 0.7514, 0.7327], ["Bi", "1a", 0.7532, 0.2376, 0.4389], ["Bi", "1a", 0.7553, 0.7384, 0.4383], ["Bi", "1a", 0.8217, 0.4856, 0.285], ["Bi", "1a", 0.8219, 0.9869, 0.2837], ["Bi", "1a", 0.9897, 0.4969, 0.0021], ["Ti", "1a", 0.0927, 0.7451, 0.872], ["Ti", "1a", 0.096, 0.2458, 0.872], ["Ti", "1a", 0.2255, 0.7469, 0.6086], ["Ti", "1a", 0.2243, 0.2459, 0.6083], ["Ti", "1a", 0.4726, 0.5008, 0.1222], ["Ti", "1a", 0.4832, 1.0006, 0.119], ["Ti", "1a", 0.5912, 0.5004, 0.8715], ["Ti", "1a", 0.5963, 1.0028, 0.8734], ["Ti", "1a", 0.7235, 0.5, 0.609], ["Ti", "1a", 0.7259, 0.9996, 0.6078], ["Ti", "1a", 0.9751, 0.2421, 0.1224], ["Ti", "1a", 0.9762, 0.7498, 0.1194], ["O", "1a", 0.0104, 0.389, 0.6244], ["O", "1a", 0.011, 0.8887, 0.6254], ["O", "1a", 0.0608, 0.1275, 0.3642], ["O", "1a", 0.06, 0.6277, 0.3638], ["O", "1a", 0.0605, 0.3773, 0.3649], ["O", "1a", 0.0615, 0.8775, 0.3635], ["O", "1a", 0.0845, 0.7103, 0.988], ["O", "1a", 0.0923, 0.2042, 0.9874], ["O", "1a", 0.1982, 0.7862, 0.7587], ["O", "1a", 0.1953, 0.277, 0.7554], ["O", "1a", 0.2346, 0.8938, 0.0806], ["O", "1a", 0.2339, 0.3905, 0.0889], ["O", "1a", 0.3007, 0.1507, 0.1174], ["O", "1a", 0.296, 0.6509, 0.1171], ["O", "1a", 0.2798, 0.7246, 0.505], ["O", "1a", 0.2809, 0.2238, 0.5046], ["O", "1a", 0.4229, 0.6482, 0.8572], ["O", "1a", 0.4335, 0.1474, 0.8556], ["O", "1a", 0.3236, 0.8983, 0.8997], ["O", "1a", 0.3347, 0.3903, 0.8888], ["O", "1a", 0.4356, 0.9641, 0.2242], ["O", "1a", 0.4332, 0.4687, 0.2273], ["O", "1a", 0.4545, 0.6172, 0.6463], ["O", "1a", 0.4582, 0.1165, 0.644], ["O", "1a", 0.5093, 0.3588, 0.6242], ["O", "1a", 0.512, 0.8577, 0.6249], ["O", "1a", 0.5594, 0.1181, 0.3643], ["O", "1a", 0.5606, 0.3689, 0.3648], ["O", "1a", 0.5609, 0.6183, 0.3643], ["O", "1a", 0.5611, 0.8686, 0.3633], ["O", "1a", 0.5904, 0.0411, 0.9883], ["O", "1a", 0.5855, 0.5324, 0.9872], ["O", "1a", 0.6951, 0.4669, 0.7557], ["O", "1a", 0.6983, 0.965, 0.7589], ["O", "1a", 0.7388, 0.86, 0.0838], ["O", "1a", 0.7379, 0.3578, 0.0887], ["O", "1a", 0.798, 0.0971, 0.1174], ["O", "1a", 0.7956, 0.6, 0.1159], ["O", "1a", 0.7798, 0.0209, 0.504], ["O", "1a", 0.7786, 0.5243, 0.5055], ["O", "1a", 0.9197, 0.6058, 0.8548], ["O", "1a", 0.9347, 0.0967, 0.8604], ["O", "1a", 0.8386, 0.3565, 0.8886], ["O", "1a", 0.8363, 0.8604, 0.897], ["O", "1a", 0.9352, 0.2765, 0.2279], ["O", "1a", 0.9364, 0.7833, 0.2246], ["O", "1a", 0.9568, 0.6307, 0.6457], ["O", "1a", 0.9555, 0.1299, 0.6437]], "relaxed_in": "r²SCAN", "starting_structure": "a guess, made by putting other elements into another crystal's structure, and relaxing or resizing it with learned potentials"}, "values": {"r²SCAN_gap_without_the_coupling_eV": 2.65, "r²SCAN_gap_with_the_coupling_eV": 2.53, "valence_top_at": "near k = (0, 0.5, 0.33)", "conduction_bottom_at": "near k = (0.04, 0, 0.21)", "valence_spin_splitting_meV": 0, "valence_spin_splitting_coefficient_α_eV_Å": "under 0.05", "conduction_spin_splitting_meV": 62, "conduction_spin_splitting_coefficient_α_eV_Å": 0.59}, "ground_state": {"method": "r²SCAN", "program": "dft", "energy_above_hull_meV_per_atom": 0, "magnetic_order": "none"}, "notes_on_the_results": {"notes": ["Without the coupling, neither edge is a threefold level that lies clear of the other bands, so no split-off energy is given.", "Spins at the valence edge: the band's two branches lie within 1 meV of each other. Near the zone-boundary point k = (0, 0.5, 0.5) they have no splitting that is linear in k, or one with a coefficient under 0.05 eV Å. The fit gives about 0.017, which is too small to be resolved here.", "Spins at the conduction edge: the band's two branches lie 62 meV apart. The edge lies 0.086 Å⁻¹ from Γ, where time reversal makes them meet, and 18 meV lower than the band there. Near Γ they part by 2αk, with a linear coefficient α of 0.59 eV Å roughly across [3 0 −2] and next to nothing along it. The edge's offset is partly in a direction with less splitting, and parts the levels only as 0.060 Å⁻¹ would at the largest α. The spins mix Rashba's pattern with Dresselhaus's. Their component along any one axis makes up at most 70% of their squared length, with each direction of k weighted by its splitting squared. But the spin–orbit field that splits the branches keeps less to one axis than the spins do, since they follow it more fully along some axes than along others. The field's share, which is the largest α² over the sum of α² along α's three principal axes, is 53%, and counts as the overall share. Rashba's pattern makes up 83% of the spins' squared length, with the same weights.", "The remaining notes are on the crystal's structure and ground state.", "The crystal's relaxation moved far from the starting structure.", "Without spin–orbit coupling, a wide gap in r²SCAN of an oxide of Bi is typically within about 10% of the measured edge of absorption."]}, "run_times": {"this_property": ["r²SCAN+SOC single point with band energies (76 atoms, 18 k-points, with a search for the band edges over many further k-points): 22 min on 16 vCPUs (Intel Xeon)."]}}